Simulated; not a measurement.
{"step": "H in the O vacancy → the vacancy + H on a nearby anion, in a cell of charge +1", "site": "a vacancy of O", "place": "5.4 Å into the amorphous Al₂O₃ from interface 1, the Si face, (0001), of 4H-SiC under Al₂O₃", "stack": "Al₂O₃ on 4H-SiC(0001)", "series": ["the step H in the O vacancy → the vacancy + H on a nearby anion, in a cell of charge +1, at the O vacancy of amorphous Al₂O₃ in a stack of Al₂O₃ on 4H-SiC(0001), by its depth at interface 1, the Si face, (0001), of 4H-SiC under Al₂O₃"], "model": "The clean cell has 285 atoms and is 11.1 × 11.1 Å in the plane. It repeats 12 Å of 4H-SiC and 12 Å of amorphous Al₂O₃, with no vacuum. The cell is a periodic stack of 12 Å of 4H-SiC(0001), at its own r²SCAN lattice in the plane, and 12 Å of amorphous Al₂O₃, of about 3.1 g/cm³. The channel's two faces have 13 Si–O, 7 C–Al, 6 C–O, 2 C–H and 2 Si–H bonds. The film has just enough oxygen to close every shell. The learned potentials NEP89 and PET-MAD melted the film and cooled it over about 90 ps, with restraints that kept the faces' chosen bonds, the layers and a small dipole, and kept it from crystallising. It was chosen from several such quenches for a clean gap and a weak field in the channel, in r²SCAN. r²SCAN made and undid 12 defects in it, to let it settle, and relaxed its atoms and its period. A real interface has many local structures, and this is only one model. The disorder of so small a cell leaves a built-in field of about 0.9 V/nm in the film, in HSE06, which shifts its levels with depth.", "method": "Plane-wave PAW DFT in our DFT code, with waves that fade out about a cutoff of 510 eV and end at 561, the one k-point (¼, ¼, ¼) and 0.01 eV of Gaussian smearing. A model of springs sketched routes for this step, with its possible partners and the sides from which they meet. A learned potential followed those, and proposed 4 routes. The meta-GGA r²SCAN took a single point at each one's top, and relaxed the ends of each, with all atoms free in a fixed lattice. It ran a climbing-image nudged elastic band of five inner images on 2 of them, and the one with about the lowest top is given, with a preference for the named bonds and for low ends. The screened hybrid HSE06 then relaxed that route's ends and band again. The values in the double range-separated hybrid HISS are single points on HSE06's structures. A charge's periodic images are removed by this study's own solution of Komsa and Pasquarello's model for layered dielectrics. A band edge is the bulk's in the same functional, lined up by the potential in its layer. Every functional's start, top and end were solved with a search for lower electronic states. This is one step at one site of one model, and another mechanism can be lower. The energies have no vibrations, tunnelling or temperature.", "known_errors": "Against 10 measured activation energies of H₂'s reaction with dangling bonds and of the H's loss, with zero-point terms, HSE06 was 0.35 eV off on average (16% of their size). That missed our marks, but beat predicting no change between like cases. The others' mean misses were: HISS 0.36 eV (17%), r²SCAN 0.39 eV (18%). At the Si and Ge of a channel, its barriers counted from H₂ in the gas were on average 0.33 eV too low (21%), and its energies to free an H atom 0.48 eV too high (18%). Some of the measured barriers count from H₂ dissolved in the oxide, which could move that first error by 0.1 eV (6%) either way. Those are all in Si, SiGe, SiC or SiO₂, and no other material's, passivant's or step's energy was checked. In 162 cases drawn at random, a wider search from another seed found a top over 0.1 eV lower in r²SCAN for 11, by up to 1.05 eV (65% of its barrier). In 124 cases, VASP's r²SCAN barrier on the same structures differed by 0.01 eV on average (0.9%).", "notes": ["In r²SCAN another route's end, with the products placed otherwise, lies 0.15 eV under this one's, so the barrier from there is that much higher.", "The two paths differ in whether O223–Al273 changes, so some of the functionals' spread may come from that."], "conventions": "The reaction energy is the end's less the start's. Each is this route's own local minimum, with the reactants or the products side by side, and their lowest form can lie well under it. Atoms keep their numbers in the clean stack, but for added ones and the site's own H, which follow those, and z runs across the layers. Each near atom is given in one periodic image, so a bond may cross the cell's edge. An IAO charge is an atom's charge in our DFT code's intrinsic atomic orbitals. This thin cell's gap is wider than the bulk's, so it can hold a carrier on atoms that it would leave in a thick layer.", "bonds_in_HSE06": {"broken": ["O187–Al253", "O211–Al253", "Al234–H286", "Al248–O278", "Al253–H286"], "formed": ["O187–H286", "Al197–O278", "O226–Al253", "Al234–Al253"]}, "barrier_eV": {"HSE06": 2.26, "HISS": 2.54, "r²SCAN": 2.29}, "reverse_barrier_eV": {"HSE06": 1.39, "HISS": 1.5, "r²SCAN": 1.23}, "reaction_energy_eV": {"HSE06": 0.87, "HISS": 1.04, "r²SCAN": 1.05}, "agreement_of_the_functionals": {"spread_of_the_barrier": "0.28 eV, or 12% of HSE06's barrier", "all_give_the_reaction_energy_one_sign": true}, "paths": {"HSE06": {"distance_along_it_angstrom": [0.0, 0.85, 1.54, 2.23, 3.12, 3.98, 4.88], "uncorrected_energy_eV": [0.0, 0.38, 0.65, 0.89, 2.28, 1.17, 0.89], "lengths_angstrom": {"O187–Al253": [1.78, 1.91, 2.64, 2.88, 2.8, 3.05, 2.98], "O187–H286": [2.71, 2.63, 2.79, 2.42, 1.41, 0.97, 0.97], "Al197–O278": [2.75, 2.59, 2.47, 2.19, 2.14, 2.16, 2.13], "O211–Al253": [2.0, 2.5, 2.84, 2.89, 2.98, 3.18, 3.21], "O226–Al253": [3.04, 2.41, 1.85, 1.8, 1.79, 1.77, 1.8], "Al234–Al253": [2.95, 2.86, 2.85, 2.84, 2.73, 2.64, 2.64], "Al234–H286": [1.74, 1.75, 1.75, 1.75, 2.11, 2.61, 2.79], "Al248–O278": [2.02, 2.14, 2.36, 2.52, 2.56, 2.63, 2.58], "Al253–H286": [1.93, 1.77, 1.77, 1.82, 1.91, 2.2, 2.5]}}, "r²SCAN": {"distance_along_it_angstrom": [0.0, 0.81, 1.5, 2.21, 3.07, 3.92, 4.82], "uncorrected_energy_eV": [0.0, 0.34, 0.65, 0.94, 2.31, 1.36, 1.07], "lengths_angstrom": {"O187–Al253": [1.77, 1.87, 2.57, 2.85, 2.79, 3.06, 2.97], "O187–H286": [2.7, 2.64, 2.76, 2.37, 1.4, 0.97, 0.97], "Al197–O278": [2.75, 2.56, 2.46, 2.21, 2.16, 2.18, 2.16], "O211–Al253": [2.01, 2.5, 2.86, 2.92, 3.01, 3.2, 3.23], "O223–Al273": [2.33, 2.19, 2.03, 1.99, 1.98, 1.98, 2.0], "O226–Al253": [3.04, 2.48, 1.87, 1.81, 1.79, 1.78, 1.81], "Al234–Al253": [2.94, 2.86, 2.84, 2.81, 2.71, 2.64, 2.63], "Al234–H286": [1.74, 1.75, 1.75, 1.76, 2.12, 2.62, 2.78], "Al248–O278": [2.02, 2.11, 2.29, 2.47, 2.52, 2.59, 2.52], "Al253–H286": [1.93, 1.78, 1.76, 1.8, 1.9, 2.2, 2.51]}}}, "hydrogen's_vibrations_in_r²SCAN": {"moving_atoms_with_all_others_held": ["H286"], "harmonic_modes_per_cm": {"start": [787, 1098, 1421], "top": ["1295i", 965, 1467], "end": [610, 1064, 3452]}, "zero_point_energy_to_add_eV": {"barrier": {"H": -0.054, "D": -0.038}, "reverse_barrier": {"H": -0.167, "D": -0.118}, "reaction_energy": {"H": 0.113, "D": 0.08}}}, "rates": {"about": "Estimates as (kT/h) exp(−barrier/kT), with any zero-point term above, and with no entropy or tunnelling. They are for atoms that already lie as at that end, so the supply of a reactant isn't in them. A barrier under 0.15 eV has none, nor has a path with no top between its ends, or an end that is held or that lies over a dip. The isotope ratio is from the harmonic partition functions of the modes above. An error of 0.1 eV is a factor of 18 at 125 °C, and of 6 at 400 °C.", "forward at 125 °C": {"log10_per_second": {"HSE06": -15.0, "HISS": -18.5, "r²SCAN": -15.4}, "spread_in_decades": 3.5, "rate_over_that_with_D_for_every_moving_H": 1.7}, "forward at 400 °C": {"log10_per_second": {"HSE06": -3.4, "HISS": -5.5, "r²SCAN": -3.6}, "spread_in_decades": 2.1, "rate_over_that_with_D_for_every_moving_H": 1.5}, "reverse at 125 °C": {"log10_per_second": {"HSE06": -2.6, "HISS": -4.0, "r²SCAN": -0.5}, "spread_in_decades": 3.5, "rate_over_that_with_D_for_every_moving_H": 4.5}, "reverse at 400 °C": {"log10_per_second": {"HSE06": 4.0, "HISS": 3.2, "r²SCAN": 5.2}, "spread_in_decades": 2.0, "rate_over_that_with_D_for_every_moving_H": 2.6}}, "electrons_in_HSE06": {"gap of 4H-SiC, eV": 3.13, "start": {"iao_charges": {"H286": -0.26, "Al234": 1.29, "Al253": 1.26, "Al179": 1.39, "O187": -0.9}}, "top": {"iao_charges": {"H286": 0.13, "Al234": 1.1, "Al253": 1.1, "Al179": 1.31, "O187": -0.86}, "localised orbitals over the valence edge of 4H-SiC": [{"eV": -1.97, "spin": "both", "filling": 1.0, "largest_shares": {"H286": 0.14, "O187": 0.12, "Al234": 0.07, "Al253": 0.05}}, {"eV": 3.25, "spin": "both", "filling": 0.0, "largest_shares": {"Al179": 0.09, "H286": 0.05, "O258": 0.04, "Al234": 0.03}}]}, "end": {"iao_charges": {"H286": 0.39, "Al234": 1.02, "Al253": 0.97, "Al179": 1.18, "O187": -0.76}, "localised orbitals over the valence edge of 4H-SiC": [{"eV": -1.62, "spin": "both", "filling": 1.0, "largest_shares": {"Al234": 0.12, "Al253": 0.1, "Al179": 0.08, "O275": 0.03}}]}}, "ends_in_HSE06": {"start": [{"atom": "H286", "bonds_angstrom": {"Al234": 1.74, "Al253": 1.934}, "bond_angles_degrees": [106.9]}, {"atom": "Al234", "bonds_angstrom": {"H286": 1.74, "O250": 1.754, "O247": 1.812, "O241": 1.831}, "bond_angles_degrees": [93.1, 96.2, 107.3, 116.7, 119.1, 123.2]}, {"atom": "Al253", "bonds_angstrom": {"O278": 1.739, "O242": 1.764, "O187": 1.776, "H286": 1.934, "O211": 1.999}}, {"atom": "Al179", "bonds_angstrom": {"O257": 1.722, "O275": 1.722, "O258": 1.808}, "bond_angles_degrees": [107.7, 123.9, 125.2]}, {"atom": "O187", "bonds_angstrom": {"Al253": 1.776, "Al208": 1.808, "Al243": 1.854}, "bond_angles_degrees": [91.9, 121.7, 137.8]}], "end": [{"atom": "H286", "bonds_angstrom": {"O187": 0.971}}, {"atom": "Al234", "bonds_angstrom": {"O250": 1.794, "O241": 1.82, "O247": 1.872, "Al253": 2.638}, "bond_angles_degrees": [84.2, 93.6, 106.5, 109.2, 124.6, 126.2]}, {"atom": "Al253", "bonds_angstrom": {"O278": 1.754, "O226": 1.799, "O242": 1.802, "Al234": 2.638}, "bond_angles_degrees": [69.0, 104.9, 110.0, 111.7, 113.8, 140.8]}, {"atom": "Al179", "bonds_angstrom": {"O275": 1.761, "O257": 1.766, "O258": 1.843}, "bond_angles_degrees": [105.8, 116.3, 122.2]}, {"atom": "O187", "bonds_angstrom": {"H286": 0.971, "Al208": 1.859, "Al243": 1.892}, "bond_angles_degrees": [107.1, 111.0, 141.8]}]}, "near_atoms_in_HSE06_angstrom": {"start": {"H286": [-0.95, 0.54, 0.02], "O187": [1.45, -0.71, -0.16], "Al253": [-0.13, -0.91, -0.96], "Al234": [-1.65, -0.17, 1.45], "Al208": [1.91, 0.83, 0.66], "O242": [-1.11, -2.03, -0.02], "O278": [0.23, -0.01, -2.41], "Al179": [-0.46, 2.44, -0.77], "O275": [1.15, 2.18, -0.23], "O247": [-0.31, -0.96, 2.38], "Al243": [2.24, -1.97, -1.28], "O257": [-0.99, 2.34, -2.41], "O241": [-2.5, 1.35, 2.03], "O250": [-3.15, -1.06, 1.32], "O211": [0.58, -2.55, -1.86], "O226": [-2.9, -0.48, -2.14], "O219": [2.45, -1.31, 2.46], "O258": [-1.68, 3.41, 0.14], "Al281": [-0.72, -3.57, -0.98], "O203": [3.6, 0.54, 1.02], "Al222": [-0.18, -2.78, 2.6], "Al268": [-0.87, 0.84, -3.57], "O285": [3.03, -1.04, -2.49], "Al248": [2.01, 0.34, -3.31], "O194": [2.87, -3.18, -0.2], "Al197": [-0.3, -2.39, -3.67], "Al231": [2.65, -2.89, 1.6], "O238": [-1.76, -3.06, -2.48]}, "top, those over 0.1 Å from the start": {"H286": [0.0, 0.0, 0.0], "O187": [1.29, -0.54, -0.15], "Al253": [-1.29, -0.73, -1.21], "Al234": [-1.54, -0.12, 1.44], "O278": [-0.16, -0.41, -2.49], "O275": [1.25, 2.29, -0.27], "Al243": [1.97, -1.88, -1.24], "O257": [-0.97, 2.21, -2.38], "O211": [0.66, -2.85, -1.97], "O226": [-2.92, -0.56, -1.93], "Al248": [2.12, 0.29, -3.42], "O194": [2.81, -3.08, -0.2], "Al197": [-0.24, -2.27, -3.55]}, "end, those over 0.1 Å from the start": {"H286": [0.65, -1.17, 0.27], "O187": [1.46, -0.8, -0.11], "Al253": [-1.33, -0.57, -1.15], "Al234": [-1.62, 0.0, 1.41], "O242": [-1.09, -2.04, -0.13], "O278": [-0.16, -0.42, -2.45], "Al179": [-0.58, 2.17, -0.65], "Al243": [2.11, -2.07, -1.36], "O257": [-1.0, 2.18, -2.36], "O241": [-2.53, 1.41, 2.1], "O211": [0.7, -2.91, -2.01], "O226": [-2.93, -0.58, -1.96], "Al248": [2.12, 0.24, -3.45], "Al197": [-0.25, -2.25, -3.54]}}, "other_routes_in_r²SCAN": ["Its top lies 0.07 eV over the given one's."], "run_times": ["r²SCAN relaxation in our DFT code (285 atoms): 49 s on 16 vCPUs (AMD EPYC).", "r²SCAN single point with a search for lower states in our DFT code, 4 runs (285 atoms): 80 to 290 s each on 16 vCPUs (AMD EPYC, Intel Xeon).", "sketches of the reaction's routes from a model of springs: 5 s on 2 vCPUs (AMD EPYC).", "searches for saddles and their ends with a learned potential, and not DFT (285 atoms): 33 s on one shared H100.", "r²SCAN single point in our DFT code, 4 runs (285 atoms): 28 to 51 s each on 16 vCPUs (AMD EPYC, Intel Xeon).", "r²SCAN relaxation of a reaction's end in our DFT code, 8 runs (285 atoms): 70 to 228 s each on 16 vCPUs (AMD EPYC, AMD EPYC 9755, Intel Xeon).", "r²SCAN elastic band in our DFT code, 2 runs (285 atoms): 788 to 1,700 s each on 16 vCPUs (Intel Xeon, Intel Xeon 6975P-C).", "HSE06 relaxation in our DFT code (285 atoms): 221 s on 16 vCPUs (AMD EPYC).", "HSE06 single point with a search for lower states in our DFT code (285 atoms): 33 s on one H200.", "HSE06 relaxation of a reaction's end in our DFT code, 2 runs (285 atoms): 216 to 240 s each on 16 vCPUs (AMD EPYC).", "HSE06 elastic band in our DFT code (285 atoms): 2,500 s on 32 vCPUs (Intel Xeon).", "HSE06 single point with a search for lower states in our DFT code, 3 runs (285 atoms): 386 to 611 s each on 32 vCPUs (AMD EPYC).", "HISS single point with a search for lower states in our DFT code, 3 runs (285 atoms): 510 to 1,056 s each on 32 vCPUs (AMD EPYC, Intel Xeon).", "HISS single point with a search for lower states in our DFT code (285 atoms): 75 s on one H200.", "r²SCAN displacements of hydrogen in our DFT code, 3 runs (285 atoms): 115 to 569 s each on 16 vCPUs (AMD EPYC, Intel Xeon)."]}